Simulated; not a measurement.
{"series": "H between the atoms in 4H-SiC, at each charge, as a scatterer of heat", "what_changes": "the charge", "about": "These values are gathered from the members' own records, and the series may have further members that aren't given here. A pair of members is compared in the methods that have both. The methods disagree on it if two put it in opposite orders, each by more than any stated margin, and it's otherwise too close to tell if one is within that margin. Signs are counted likewise. A percentage is null where the mean size is within the margin. Agreement between methods doesn't show that they're right.", "quantities": [{"quantity": "the thermal resistivity that 1e20 defects per cm³ add at 300 K, in m K/kW", "methods_and_checks": ["Each value is from VASP's force constants in that method, our T-matrix for one defect, and phono3py's Boltzmann equation, with our own sum over the three lowest branches. HSE06 and PBEsol take part of their force constants from r²SCAN, so the three aren't independent. Scattering by free carriers is left out, and for dopants that give them the measured added resistivity is typically four times r²SCAN's. For other impurities r²SCAN's is typically off by a factor of 1.6, either way. Both missed our pass mark of 1.5. Defects nearly always lower the conductivity, so the tally of signs says little here."], "members": [{"member": "a charge of +1", "note": "It's rough in r²SCAN and HSE06, for a reason that its own record gives.", "r²SCAN": 2.02, "HSE06": 2.2}, {"member": "a charge of −1", "r²SCAN": 1.47, "HSE06": 1.44, "PBEsol": 1.38}], "agreement": {"all methods": {"on_each_member's_sign": {"agree": 2, "disagree": 0}, "on_each_pair's_order": {"agree": 1, "disagree": 0}}, "HSE06 against r²SCAN": {"on_each_member's_sign": {"agree": 2, "disagree": 0}, "on_each_pair's_order": {"agree": 1, "disagree": 0}, "mean_difference": 0.075, "mean_absolute_difference_as_percent_of_the_mean_size": 6.0, "mean_absolute_difference_in_changes_between_members_as_percent_of_their_mean_size": 38.2}}}, {"quantity": "the fall in the conductivity, as a mean over directions, at 300 K with 1e20 defects per cm³, in per cent", "methods_and_checks": ["Each value is from VASP's force constants in that method, our T-matrix for one defect, and phono3py's Boltzmann equation, with our own sum over the three lowest branches. HSE06 and PBEsol take part of their force constants from r²SCAN, so the three aren't independent. Scattering by free carriers is left out, and for dopants that give them the measured added resistivity is typically four times r²SCAN's. For other impurities r²SCAN's is typically off by a factor of 1.6, either way. Both missed our pass mark of 1.5. Defects nearly always lower the conductivity, so the tally of signs says little here."], "members": [{"member": "a charge of +1", "note": "It's rough in r²SCAN and HSE06, for a reason that its own record gives.", "r²SCAN": 45.4, "HSE06": 49.9}, {"member": "a charge of −1", "r²SCAN": 37.7, "HSE06": 39.5, "PBEsol": 36.4}], "agreement": {"margin": 1.0, "all methods": {"on_each_member's_sign": {"agree": 2, "disagree": 0}, "on_each_pair's_order": {"agree": 1, "disagree": 0}}, "HSE06 against r²SCAN": {"on_each_member's_sign": {"agree": 2, "disagree": 0}, "on_each_pair's_order": {"agree": 1, "disagree": 0}, "mean_difference": 3.15, "mean_absolute_difference_as_percent_of_the_mean_size": 7.6, "mean_absolute_difference_in_changes_between_members_as_percent_of_their_mean_size": 35.1}}}]}